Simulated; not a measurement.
{"formula": "LaAu3Si", "space_group": "I4mm", "property": "surface energy and work function", "of": {"face": "(0 0 1)", "terminations": ["Au, with La at 0.95 Å beneath it as cut", "2 Au, with Si at 1.02 Å beneath it as cut"]}, "method": {"name": "r²SCAN on a slab", "program": "dft", "known_error": "In our r²SCAN tests, work functions were 0.2 eV too low on average and up to 0.7 (37 faces of 16 crystals), and five elements' mean surface energies within 21% of measurement; compounds' are untested."}, "notes": ["The surface stress is rough: in our test on one face of a metal, it went from 0.8 to 1.9 N/m with the mesh and the thickness.", "The cut breaks 19.6 Au–Au (2.85 Å), 19.6 La–Au (3.51 Å) and 4.9 La–Si (3.70 Å) bonds per nm², for the two new faces together.", "The slab's two sides differ, so its energy and stress are their means, and any pair of numbers is in the order of the terminations.", "The slab is bare and stoichiometric. A learned potential (PET-OMat) chose its cut and starting positions, from which r²SCAN relaxed it, with its middle held. A reconstruction may have been missed, and no other thickness was tried.", "The values leave out spin–orbit coupling."], "values": {"mean_surface_energy_J_per_m2": 1.07, "work_function_eV": [4.14, 4.37], "mean_tensile_surface_stress_averaged_over_directions_N_per_m": 0.4, "outer_atoms_move_out_from_slab_middle_A": [{"Au": 0.04}, {"Au": -0.17}]}, "structure": {"cell": {"a": 4.522, "c": 10.258}, "sites": [["La", "2a", 0, 0, 0], ["Au", "2a", 0, 0, 0.4076], ["Au", "4b", 0, 0.5, 0.2385], ["Si", "2a", 0, 0, 0.6395]], "relaxed_in": "r²SCAN", "starting_structure": "a calculated one from the Alexandria database", "slab": {"atoms": 15, "thickness_A": 15.4, "surface_cell": {"a": 4.52, "b": 4.52, "gamma": 90.0}}}, "ground_state": {"method": "r²SCAN", "program": "dft", "energy_above_hull_meV_per_atom": 2, "magnetic_order": "none"}, "run_times": {"this_property": ["The learned potential PET-OMat, first guess at the structure, which DFT may not use (5 atoms): 10 s on 4 vCPUs (AMD EPYC).", "The learned potential PET-OMat, screening and relaxations of candidate slabs, 3 runs (at most 112 atoms): from 30 s (1 face) to 3.1 min (12 faces) on 16 vCPUs, summing to 4.2 min.", "r²SCAN relaxation in a fixed cell, 4 runs (cell with vacuum): from 15 s (15 atoms, 64 k-points, 5 steps) to 3.9 min (40 atoms, 32 k-points, 9 steps) on 16 vCPUs (Intel Xeon), summing to 6.9 min.", "r²SCAN single point, 4 runs: from 55 s (10 atoms, 960 k-points) to 2.4 min (40 atoms, 60 k-points, cell with vacuum) on 16 vCPUs (Intel Xeon), summing to 5.7 min.", "r²SCAN single point, 4 runs: from 60 s (15 atoms, 144 k-points, cell with vacuum) to 2.0 min (5 atoms, 1,944 k-points) on 4 vCPUs (Intel Xeon), summing to 5.2 min.", "Together these used 4.8 vCPU-hours.", "These runs were for 4 cuts of its faces together."]}}